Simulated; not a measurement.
{"formula": "Y10Ge3Bi3", "space_group": "P-62m", "property": "relaxed structure and formation energy", "method": {"name": "r²SCAN", "program": "our DFT code", "known_error": "On alloys and other crystals with few anions or none in our tests, it missed measured formation enthalpies by 0.05 eV per atom and volumes by 1.5% on average. Its competing phases and elements may have used any of our builds. Put on one zero, their energies agreed within 0.13 meV per atom in nine of ten, but about one magnetic run in fifty ended in another state."}, "notes": ["A learned potential took the relaxation's first steps, and DFT finished it. No distortion of lower symmetry was looked for, except any that an order of spins or orbitals brings, so the crystal may be unstable against one.", "The values with spin–orbit coupling rest on a further run, with no atom moved. All the others leave it out. In our tests on six compounds, our DFT code and VASP differed by 0.01 eV per atom on average in the coupling's effect on the formation energy.", "The hull is built from a list of measured and predicted phases of these elements, in the same method. Most of those were relaxed by a learned potential and then loosely by DFT, which in a few left the potential's cell as it was.", "In our tests the cohesive energies of 22 transition metals missed by 0.4 eV per atom on average, and a compound carries its elements' errors in proportion.", "Without spin–orbit coupling, which lowers free atoms of Tl, Pb, Bi and Po, the cohesive energy is too high.", "The states at the Fermi level are averaged over about 0.1 eV.", "A label such as Y1 counts that element's sites, in the structure's order.", "The formation energy is relative to hcp Y (ferromagnetic in r²SCAN, unlike the real metal; the moments lower that metal by about 40 meV per Y atom), diamond Ge and rhombohedral Bi.", "Our list of phases has no other structure of this formula, so none was compared."], "caution": "Some of these results are doubtful; see the notes after them.", "structure": {"cell": {"a": 8.823, "c": 6.444}, "sites": [["Y", "3f", 0.2442, 0, 0], ["Y", "3g", 0.7581, 0, 0.5], ["Y", "4h", "1/3", "2/3", 0.2383], ["Ge", "3f", 0.6135, 0, 0], ["Bi", "3g", 0.3947, 0, 0.5]], "relaxed_in": "r²SCAN", "before_relaxation": {"source": "a calculated one, made by putting other elements into a structure from the Materials Project or the Crystallography Open Database and relaxing it with the learned potential PET-OMat", "space_group": "P-62m", "cell": {"a": 8.84, "c": 6.447}, "sites": [["Y", "3f", 0.243, 0, 0], ["Y", "3g", 0.7596, 0, 0.5], ["Y", "4h", "1/3", "2/3", 0.238], ["Ge", "3f", 0.6114, 0, 0], ["Bi", "3g", 0.3967, 0, 0.5]]}}, "values": {"formation_energy_eV_per_atom": -0.863, "energy_above_hull_meV_per_atom": 51, "cohesive_energy_eV_per_atom": 4.59, "band_gap_eV": 0.0, "states_at_fermi_level_per_eV_per_atom": 0.66, "unenhanced_sommerfeld_coefficient_mJ_per_K2_per_mol_of_atoms": 1.55, "density_g_per_cm3": 6.63, "volume_Å3_per_atom": 27.15, "magnetic_order": "none", "kind_of_order_is_decided_in_this_method": false, "list_of_orders": [{"order": "parallel spins (0.2 μB on Y)", "energy_meV_per_magnetic_atom": 0}, {"order": "no moments", "energy_meV_per_magnetic_atom": 2.5}], "formation_energy_with_spin_orbit_eV_per_atom": -0.848, "band_gap_with_spin_orbit_eV": 0.0, "states_at_fermi_level_with_spin_orbit_per_eV_per_atom": 0.67, "dimensions_of_bonding": 3, "is_polar": false, "nearest_neighbours_Å": {"Y–Ge": 2.99, "Y–Bi": 3.04, "Y–Y": 3.07}, "neighbours": {"Y1": "3 Ge (2 at 2.99 and 1 at 3.26 Å), 2 Bi at 3.48 Å and 10 Y (6 at 3.73 and 4 at 3.87 Å)", "Y2": "3 Bi (2 at 3.04 and 1 at 3.21 Å), 2 Ge at 3.47 Å and 10 Y (2 at 3.70, 4 at 3.81 and 4 at 3.87 Å)", "Y3": "8 Y at 3.07 to 3.81 Å, 3 Ge at 3.14 Å and 3 Bi at 3.19 Å", "Ge": "9 Y at 2.99 to 3.47 Å", "Bi": "9 Y at 3.04 to 3.48 Å"}, "shortest_distances_of_other_pairs_Å": {"Ge–Bi": 3.76}, "lowest_mixture_of_other_formulas": [{"formula": "Y5GeBi2", "space_group": "Pnma", "share_of_atoms": 0.75, "formation_energy_eV_per_atom": -0.909, "structure_is_by_analogy": true}, {"formula": "Y5Ge3", "space_group": "P6_3/mcm", "share_of_atoms": 0.25, "formation_energy_eV_per_atom": -0.927, "structure_is_from": "the Materials Project"}], "energy_above_that_mixture_meV_per_atom": 51}, "notes_on_the_results": {"notes": ["The magnetic order is undecided, since the lowest states are too close to rank with confidence. One of them has a net moment of 1.1 μB per formula unit, and the values are for another.", "This is the lowest state found from 18 collinear starts. The list's distances and energies, per magnetic atom, are from rougher runs with fewer k-points, on the structure relaxed from parallel spins. With the two compared states relaxed and with the full k-points, this state lies 0.2 meV per magnetic atom below parallel spins. The atoms that count as magnetic here are 2/5 of the Y."]}, "run_times": {"relaxation_and_ground_state": ["The learned potential PET-MAD, first guess at the structure, which DFT may not use (16 atoms): 19 s on 4 vCPUs (AMD EPYC).", "Our DFT code, r²SCAN single point, 33 runs: from 23 s (16 atoms, 96 k-points, light settings) to 18 min (32 atoms, 48 k-points, spin-polarised, light settings) on 4 vCPUs, summing to 2.3 h.", "Our DFT code, r²SCAN single point, 4 runs (32 atoms, 48 k-points, spin-polarised, light settings): 48 s to 5.2 min each on 16 vCPUs, summing to 8.2 min.", "Our DFT code, r²SCAN single point (32 atoms, 48 k-points, spin-polarised, light settings): 9 s on one H100 GPU.", "Our DFT code, r²SCAN relaxation (16 atoms, 150 k-points, spin-polarised, 5 steps): 6 s on one H100 GPU.", "Our DFT code, r²SCAN relaxation (16 atoms, 150 k-points, 4 steps): 82 s on 4 vCPUs (AMD EPYC).", "Our DFT code, r²SCAN single point with band energies (16 atoms, 150 k-points, bands at 68 k-points): 2.0 min on 4 vCPUs (Intel Xeon Platinum 8175M).", "Our DFT code, r²SCAN single point with density of states (16 atoms, 80 k-points, 640-point k-mesh for the density of states): 96 s on 4 vCPUs (Intel Xeon Platinum 8259CL).", "Our DFT code, r²SCAN+SOC single point with density of states (16 atoms, 80 k-points, 640-point k-mesh for the density of states): 96 s on 16 vCPUs (AMD EPYC).", "Together these used 12 vCPU-hours and 15 s of an H100."]}}